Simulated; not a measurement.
{"formula": "Ca2LaScS4", "space_group": "P2/m", "property": "plasma frequency and Fermi velocity", "method": {"name": "r²SCAN", "program": "The DFT code and BoltzTraP2 26.3.1", "known_error": "In our tests on 28 metals, its plasma frequencies missed the measured ones by 13% in the median and were mostly too high, most of all in the magnets Fe and FeSn, at 1.7 and 2.6 times the measured."}, "notes": ["BoltzTraP2 interpolated the bands from 6228 irreducible k-points. The sums over the Fermi surface are at 300 K, without spin–orbit coupling. The plasma frequency is Drude's, unscreened. All electrons are taken to have one mean free path λ, which isn't calculated. Correlations that make electrons heavier are left out."], "values": {"plasma_frequency_eV": 3.83, "rms_fermi_velocity_1e5_m_per_s": 5.37, "resistivity_times_mean_free_path_1e-16_ohm_m2": 18.9, "lowest_plasma_frequency_eV": 3.19, "highest_plasma_frequency_eV": 4.19, "resistivity_times_mean_free_path_along_best_axis_1e-16_ohm_m2": 16.2, "resistivity_times_mean_free_path_along_worst_axis_1e-16_ohm_m2": 25.4}, "structure": {"cell": {"a": 6.865, "b": 3.956, "c": 6.946, "beta": 109.07}, "sites": [["Ca", "1a", 0, 0, 0], ["Ca", "1e", 0.5, 0.5, 0], ["La", "1f", 0, 0.5, 0.5], ["Sc", "1g", 0.5, 0, 0.5], ["S", "2m", 0.2676, 0, 0.7525], ["S", "2n", 0.2688, 0.5, 0.2596]], "relaxed_in": "r²SCAN", "starting_structure": "a calculated one from the Alexandria database"}, "ground_state": {"method": "r²SCAN", "program": "dft", "energy_above_hull_meV_per_atom": 98, "magnetic_order": "none"}, "notes_on_the_results": {"notes": ["The plasma frequency is 4.19 eV at 2° from a, 4.04 along b and 3.19 at 2° from the normal to the ab plane, with a root mean square of 3.83. On their own k-mesh, these sums have 0.43 states per eV and atom at the Fermi level.", "The resistivity times λ is 16.2 × 10⁻¹⁶ Ω m² at 2° from a, 17.4 along b and 25.4 at 2° from the normal to the ab plane, with a harmonic mean of 18.9."]}, "run_times": {"this_property": ["r²SCAN single point with band energies, 11 runs (8 atoms, 250 k-points): from 17 s (bands at 113 k-points) to 55 s (bands at 2,076 k-points) on 16 vCPUs (Intel Xeon), summing to 5.5 min.", "BoltzTraP2, band interpolation and Boltzmann transport, 4 runs (8 atoms, 4 bands): from 4 s (113 irreducible k-points) to 33 s (2,322 irreducible k-points) on 4 vCPUs (AMD EPYC), summing to 48 s.", "BoltzTraP2, band interpolation and Boltzmann transport (8 atoms, 4 bands, 6,228 irreducible k-points): 88 s on 32 vCPUs (AMD EPYC).", "Together these used 2.3 vCPU-hours."]}}